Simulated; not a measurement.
{"material": "amorphous Ta₀.₉Ti₀.₁O₂.₄₅ on GaN", "family": "amorphous insulators on GaN and silicon carbide", "design": {"channel": "GaN", "host": "Ta", "guest": "Ti", "share": 0.1, "nitrogen": 0}, "what": "one periodic stack of amorphous Ta₀.₉Ti₀.₁O₂.₄₅ and GaN(0001), with two interfaces", "formula": "Ga120Ta26Ti3H18N120O80", "method": "Quenched from the melt with the learned potential PET-MAD, and partly relaxed in r²SCAN with the channel's inner planes held. The barriers use this stack's line-up, HSE06 edges for the channel, and dielectric-dependent PBE0 edges for the vibrating glass. The channel is two mirrored halves, whose backs are capped with hydrogen and face each other across a gap.", "check_against_measurements": {"summary": "Barriers for holes were compared with 18 photoemission values from three groups, mostly of simple oxides on GaN. A change of insulator within one group's values was 0.63 eV off, against 1.03 eV for predicting no change, but among the metal oxides alone it was hardly better than predicting no change. Barriers for electrons failed the same check (1.6 eV off, no better than no change), and oxynitrides, the interface's own dipole and the other properties are unchecked.", "properties": {"barrier for holes": {"bar": "missed, with an error in a change of 0.63 eV, where 0.5 was allowed and predicting no change gives 1.03", "least_change_taken_as_resolved": "0.65 eV"}}, "failed": {"barrier for electrons": "an error in a change of 1.63 eV, against a bar of 0.50 and 1.60 for predicting no change"}}, "known_limit": "Against 12 measured cases on GaN and SiC, ten of this method's conduction edges were within about 0.8 eV, as often high as low. MgO's was about 3 eV too low, and that of an oxide of Al and Ti 1.5 eV too high. So a change in the barrier for electrons between insulators was no better than predicting none.", "caveats": ["By our own rule, a cell is partly crystallised if its cations' strongest Bragg peak is over half a perfect crystal's. Glassy ones have 0.15 to 0.4 of it, and some lie between.", "The hybrid's gaps of these glasses can miss those of real films by about 2 eV either way. Silica's is 9.9 eV against a measured 8.9 (Afanas'ev and Stesmans, 2000), and MgO's barriers on GaN are 2.3 eV for holes and 0.1 for electrons, against a measured 1.2 and 2.8 (Supardan and colleagues, 2019)."], "against_photoemission": "This very pair wasn't compared. In the check's Ta₂O₅ on GaN, the insulator's conduction edge over the channel's valence edge is 0.78 eV above one group's measured value, and the barrier for holes is 0.44 eV above one group's measured value. This design may miss by another amount.", "quench_ps": 14.1, "partly_crystallised": false, "strongest_bragg_peak_of_the_cations": 0.433, "barriers_ev": {"electrons": 1.295, "holes": 1.029}, "r2scan_gap_at_one_k_point_ev": 2.421, "largest_force_left_ev_angstrom": 0.07, "structure_from_learned_potential": {"lattice_angstrom": [[9.567, 5.524, 0.0], [-9.567, 5.524, 0.0], [0.0, 0.0, 46.505]], "sites_fractional": [["Ga", 0.0018, 0.5031, 0.602], ["Ga", 0.1694, 0.8373, 0.6042], ["Ga", 0.0032, 0.012, 0.6033], ["Ga", 0.1719, 0.3406, 0.6036], ["Ga", 0.333, 0.6709, 0.6017], ["Ga", 0.33, 0.1703, 0.6047], ["Ga", 0.5017, 0.5074, 0.6035], ["Ga", 0.6733, 0.8439, 0.6025], ["Ga", 0.5006, 0.0036, 0.6018], ["Ga", 0.6681, 0.3372, 0.604], ["Ga", 0.8346, 0.6716, 0.6022], ["Ga", 0.8345, 0.1716, 0.6027], ["N", 0.1664, 0.6711, 0.5885], ["N", 0.3333, 0.0047, 0.5902], ["N", 0.1697, 0.1745, 0.5885], ["N", 0.3374, 0.5059, 0.589], ["N", 0.5016, 0.8375, 0.5895], ["N", 0.5014, 0.3377, 0.5911], ["N", 0.668, 0.6729, 0.5893], ["N", 0.838, 0.0092, 0.5878], ["N", 0.6672, 0.1727, 0.5892], ["N", 0.8336, 0.502, 0.5895], ["N", 0.0027, 0.8405, 0.5911], ["N", 0.0034, 0.3374, 0.5898], ["Ga", 0.1666, 0.6674, 0.5471], ["Ga", 0.3329, 0.0008, 0.5479], ["Ga", 0.167, 0.1677, 0.5474], ["Ga", 0.3337, 0.5002, 0.5473], ["Ga", 0.5005, 0.8338, 0.5474], ["Ga", 0.4999, 0.3335, 0.5483], ["Ga", 0.6664, 0.6674, 0.5475], ["Ga", 0.8344, 0.0014, 0.5469], ["Ga", 0.6672, 0.1679, 0.5474], ["Ga", 0.833, 0.4996, 0.5474], ["Ga", 0.0008, 0.8349, 0.5481], ["Ga", 0.0008, 0.3333, 0.5477], ["N", 0.0, 0.5, 0.5337], ["N", 0.1667, 0.8333, 0.5337], ["N", 0.0, 0.0, 0.5337], ["N", 0.1667, 0.3333, 0.5337], ["N", 0.3333, 0.6667, 0.5337], ["N", 0.3333, 0.1667, 0.5337], ["N", 0.5, 0.5, 0.5337], ["N", 0.6667, 0.8333, 0.5337], ["N", 0.5, 0.0, 0.5337], ["N", 0.6667, 0.3333, 0.5337], ["N", 0.8333, 0.6667, 0.5337], ["N", 0.8333, 0.1667, 0.5337], ["Ga", 0.0, 0.5, 0.4916], ["Ga", 0.1667, 0.8333, 0.4916], ["Ga", 0.0, 0.0, 0.4916], ["Ga", 0.1667, 0.3333, 0.4916], ["Ga", 0.3333, 0.6667, 0.4916], ["Ga", 0.3333, 0.1667, 0.4916], ["Ga", 0.5, 0.5, 0.4916], ["Ga", 0.6667, 0.8333, 0.4916], ["Ga", 0.5, 0.0, 0.4916], ["Ga", 0.6667, 0.3333, 0.4916], ["Ga", 0.8333, 0.6667, 0.4916], ["Ga", 0.8333, 0.1667, 0.4916], ["N", 0.1667, 0.6667, 0.4779], ["N", 0.3333, 1.0, 0.4779], ["N", 0.1667, 0.1667, 0.4779], ["N", 0.3333, 0.5, 0.4779], ["N", 0.5, 0.8333, 0.4779], ["N", 0.5, 0.3333, 0.4779], ["N", 0.6667, 0.6667, 0.4779], ["N", 0.8333, 1.0, 0.4779], ["N", 0.6667, 0.1667, 0.4779], ["N", 0.8333, 0.5, 0.4779], ["N", 0.0, 0.8333, 0.4779], ["N", 1.0, 0.3333, 0.4779], ["Ga", 0.1667, 0.6667, 0.4358], ["Ga", 0.3333, 1.0, 0.4358], ["Ga", 0.1667, 0.1667, 0.4358], ["Ga", 0.3333, 0.5, 0.4358], ["Ga", 0.5, 0.8333, 0.4358], ["Ga", 0.5, 0.3333, 0.4358], ["Ga", 0.6667, 0.6667, 0.4358], ["Ga", 0.8333, 1.0, 0.4358], ["Ga", 0.6667, 0.1667, 0.4358], ["Ga", 0.8333, 0.5, 0.4358], ["Ga", 0.0, 0.8333, 0.4358], ["Ga", 1.0, 0.3333, 0.4358], ["N", 0.0, 0.5, 0.422], ["N", 0.1667, 0.8333, 0.422], ["N", 0.0, 0.0, 0.422], ["N", 0.1667, 0.3333, 0.422], ["N", 0.3333, 0.6667, 0.422], ["N", 0.3333, 0.1667, 0.422], ["N", 0.5, 0.5, 0.422], ["N", 0.6667, 0.8333, 0.422], ["N", 0.5, 0.0, 0.422], ["N", 0.6667, 0.3333, 0.422], ["N", 0.8333, 0.6667, 0.422], ["N", 0.8333, 0.1667, 0.422], ["Ga", 0.0, 0.5, 0.3799], ["Ga", 0.1667, 0.8333, 0.3799], ["Ga", 0.0, 0.0, 0.3799], ["Ga", 0.1667, 0.3333, 0.3799], ["Ga", 0.3333, 0.6667, 0.3799], ["Ga", 0.3333, 0.1667, 0.3799], ["Ga", 0.5, 0.5, 0.3799], ["Ga", 0.6667, 0.8333, 0.3799], ["Ga", 0.5, 0.0, 0.3799], ["Ga", 0.6667, 0.3333, 0.3799], ["Ga", 0.8333, 0.6667, 0.3799], ["Ga", 0.8333, 0.1667, 0.3799], ["N", 0.1667, 0.6667, 0.3662], ["N", 0.3333, 1.0, 0.3662], ["N", 0.1667, 0.1667, 0.3662], ["N", 0.3333, 0.5, 0.3662], ["N", 0.5, 0.8333, 0.3662], ["N", 0.5, 0.3333, 0.3662], ["N", 0.6667, 0.6667, 0.3662], ["N", 0.8333, 1.0, 0.3662], ["N", 0.6667, 0.1667, 0.3662], ["N", 0.8333, 0.5, 0.3662], ["N", 0.0, 0.8333, 0.3662], ["N", 1.0, 0.3333, 0.3662], ["H", 0.3333, 1.0, 0.3442], ["H", 0.1667, 0.1667, 0.3442], ["H", 0.3333, 0.5, 0.3442], ["H", 0.5, 0.8333, 0.3442], ["H", 0.6667, 0.6667, 0.3442], ["H", 0.6667, 0.1667, 0.3442], ["H", 0.8333, 0.5, 0.3442], ["H", 0.0, 0.8333, 0.3442], ["H", 1.0, 0.3333, 0.3442], ["Ga", 0.9954, 0.5032, 0.9995], ["Ga", 0.1612, 0.8346, 0.9991], ["Ga", 0.9952, 0.0023, 0.9997], ["Ga", 0.1642, 0.3342, 0.0016], ["Ga", 0.3331, 0.6666, 0.9994], ["Ga", 0.3304, 0.1655, 0.0], ["Ga", 0.4969, 0.5005, 0.001], ["Ga", 0.664, 0.8378, 0.0009], ["Ga", 0.4927, 0.9976, 0.9993], ["Ga", 0.6638, 0.3359, 0.0004], ["Ga", 0.8317, 0.6691, 0.0014], ["Ga", 0.8301, 0.168, 0.001], ["N", 0.1661, 0.669, 0.0122], ["N", 0.3286, 0.9982, 0.014], ["N", 0.1634, 0.1656, 0.0134], ["N", 0.3301, 0.5017, 0.0148], ["N", 0.4954, 0.8338, 0.014], ["N", 0.4958, 0.3323, 0.0138], ["N", 0.6644, 0.6699, 0.0135], ["N", 0.8315, 0.002, 0.0146], ["N", 0.6603, 0.1656, 0.0127], ["N", 0.8297, 0.5017, 0.0149], ["N", 0.9975, 0.837, 0.014], ["N", 0.9972, 0.3369, 0.0135], ["Ga", 0.167, 0.6672, 0.055], ["Ga", 0.3328, 0.9995, 0.0556], ["Ga", 0.1663, 0.1661, 0.0557], ["Ga", 0.3332, 0.5008, 0.0562], ["Ga", 0.499, 0.8333, 0.0558], ["Ga", 0.4995, 0.333, 0.0558], ["Ga", 0.6665, 0.6672, 0.0558], ["Ga", 0.8335, 0.0001, 0.0561], ["Ga", 0.6654, 0.1662, 0.0554], ["Ga", 0.8331, 0.5001, 0.0562], ["Ga", 0.0003, 0.8342, 0.0558], ["Ga", 0.9998, 0.3343, 0.0557], ["N", 0.0, 0.5, 0.0696], ["N", 0.1667, 0.8333, 0.0696], ["N", 0.0, 0.0, 0.0696], ["N", 0.1667, 0.3333, 0.0696], ["N", 0.3333, 0.6667, 0.0696], ["N", 0.3333, 0.1667, 0.0696], ["N", 0.5, 0.5, 0.0696], ["N", 0.6667, 0.8333, 0.0696], ["N", 0.5, 0.0, 0.0696], ["N", 0.6667, 0.3333, 0.0696], ["N", 0.8333, 0.6667, 0.0696], ["N", 0.8333, 0.1667, 0.0696], ["Ga", 0.0, 0.5, 0.1117], ["Ga", 0.1667, 0.8333, 0.1117], ["Ga", 0.0, 0.0, 0.1117], ["Ga", 0.1667, 0.3333, 0.1117], ["Ga", 0.3333, 0.6667, 0.1117], ["Ga", 0.3333, 0.1667, 0.1117], ["Ga", 0.5, 0.5, 0.1117], ["Ga", 0.6667, 0.8333, 0.1117], ["Ga", 0.5, 0.0, 0.1117], ["Ga", 0.6667, 0.3333, 0.1117], ["Ga", 0.8333, 0.6667, 0.1117], ["Ga", 0.8333, 0.1667, 0.1117], ["N", 0.1667, 0.6667, 0.1255], ["N", 0.3333, 1.0, 0.1255], ["N", 0.1667, 0.1667, 0.1255], ["N", 0.3333, 0.5, 0.1255], ["N", 0.5, 0.8333, 0.1255], ["N", 0.5, 0.3333, 0.1255], ["N", 0.6667, 0.6667, 0.1255], ["N", 0.8333, 1.0, 0.1255], ["N", 0.6667, 0.1667, 0.1255], ["N", 0.8333, 0.5, 0.1255], ["N", 0.0, 0.8333, 0.1255], ["N", 1.0, 0.3333, 0.1255], ["Ga", 0.1667, 0.6667, 0.1675], ["Ga", 0.3333, 1.0, 0.1675], ["Ga", 0.1667, 0.1667, 0.1675], ["Ga", 0.3333, 0.5, 0.1675], ["Ga", 0.5, 0.8333, 0.1675], ["Ga", 0.5, 0.3333, 0.1675], ["Ga", 0.6667, 0.6667, 0.1675], ["Ga", 0.8333, 1.0, 0.1675], ["Ga", 0.6667, 0.1667, 0.1675], ["Ga", 0.8333, 0.5, 0.1675], ["Ga", 0.0, 0.8333, 0.1675], ["Ga", 1.0, 0.3333, 0.1675], ["N", 0.0, 0.5, 0.1813], ["N", 0.1667, 0.8333, 0.1813], ["N", 0.0, 0.0, 0.1813], ["N", 0.1667, 0.3333, 0.1813], ["N", 0.3333, 0.6667, 0.1813], ["N", 0.3333, 0.1667, 0.1813], ["N", 0.5, 0.5, 0.1813], ["N", 0.6667, 0.8333, 0.1813], ["N", 0.5, 0.0, 0.1813], ["N", 0.6667, 0.3333, 0.1813], ["N", 0.8333, 0.6667, 0.1813], ["N", 0.8333, 0.1667, 0.1813], ["Ga", 0.0, 0.5, 0.2234], ["Ga", 0.1667, 0.8333, 0.2234], ["Ga", 0.0, 0.0, 0.2234], ["Ga", 0.1667, 0.3333, 0.2234], ["Ga", 0.3333, 0.6667, 0.2234], ["Ga", 0.3333, 0.1667, 0.2234], ["Ga", 0.5, 0.5, 0.2234], ["Ga", 0.6667, 0.8333, 0.2234], ["Ga", 0.5, 0.0, 0.2234], ["Ga", 0.6667, 0.3333, 0.2234], ["Ga", 0.8333, 0.6667, 0.2234], ["Ga", 0.8333, 0.1667, 0.2234], ["N", 0.1667, 0.6667, 0.2372], ["N", 0.3333, 1.0, 0.2372], ["N", 0.1667, 0.1667, 0.2372], ["N", 0.3333, 0.5, 0.2372], ["N", 0.5, 0.8333, 0.2372], ["N", 0.5, 0.3333, 0.2372], ["N", 0.6667, 0.6667, 0.2372], ["N", 0.8333, 1.0, 0.2372], ["N", 0.6667, 0.1667, 0.2372], ["N", 0.8333, 0.5, 0.2372], ["N", 0.0, 0.8333, 0.2372], ["N", 1.0, 0.3333, 0.2372], ["H", 0.3333, 1.0, 0.2591], ["H", 0.1667, 0.1667, 0.2591], ["H", 0.3333, 0.5, 0.2591], ["H", 0.5, 0.8333, 0.2591], ["H", 0.6667, 0.6667, 0.2591], ["H", 0.6667, 0.1667, 0.2591], ["H", 0.8333, 0.5, 0.2591], ["H", 0.0, 0.8333, 0.2591], ["H", 1.0, 0.3333, 0.2591], ["O", 0.6962, 0.1619, 0.8249], ["O", 0.6726, 0.1493, 0.7661], ["Ta", 0.359, 0.5551, 0.6709], ["O", 0.8684, 0.7898, 0.7923], ["O", 0.7088, 0.5676, 0.6977], ["O", 0.3113, 0.9289, 0.8588], ["O", 0.3323, 0.1329, 0.961], ["O", 0.443, 0.9521, 0.7956], ["O", 0.8106, 0.0153, 0.7897], ["O", 0.8487, 0.6826, 0.9613], ["O", 0.4349, 0.1577, 0.9075], ["Ta", 0.6708, 0.7301, 0.7186], ["O", 0.8022, 0.8644, 0.6898], ["O", 0.3526, 0.3261, 0.7742], ["Ta", 0.9815, 0.8462, 0.9355], ["O", 0.808, 0.638, 0.6411], ["O", 0.5132, 0.5206, 0.6446], ["O", 0.0456, 0.0434, 0.7611], ["O", 0.2727, 0.1578, 0.7003], ["Ta", 0.8349, 0.0511, 0.9321], ["O", 0.9674, 0.9904, 0.9587], ["O", 0.5825, 0.8377, 0.8184], ["Ta", 0.888, 0.6068, 0.7267], ["O", 0.7533, 0.5423, 0.7653], ["O", 0.8965, 0.379, 0.8565], ["O", 0.1786, 0.8135, 0.6435], ["Ta", 0.1311, 0.6538, 0.6651], ["O", 0.3559, 0.3651, 0.9116], ["O", 0.4384, 0.7155, 0.87], ["Ta", 0.3249, 0.4682, 0.9394], ["O", 0.7174, 0.0666, 0.6886], ["Ta", 0.2135, 0.1362, 0.7816], ["Ta", 0.2849, 0.8907, 0.8188], ["Ta", 0.2356, 0.3343, 0.8406], ["O", 0.3579, 0.8492, 0.9119], ["O", 0.8656, 0.4049, 0.9111], ["O", 0.1466, 0.9527, 0.913], ["Ta", 0.0182, 0.4004, 0.892], ["O", 0.5464, 0.5333, 0.8709], ["Ti", 0.6684, 0.5128, 0.6607], ["O", 0.5189, 0.6829, 0.6908], ["Ta", 0.6906, 0.6724, 0.8979], ["O", 0.2759, 0.722, 0.8314], ["O", 0.3623, 0.6653, 0.9584], ["Ta", 0.4138, 0.1693, 0.7231], ["O", 0.5797, 0.584, 0.8072], ["O", 0.8379, 0.1618, 0.962], ["O", 0.6559, 0.9842, 0.9146], ["Ta", 0.5449, 0.6806, 0.8397], ["O", 0.6978, 0.8705, 0.7439], ["O", 0.6819, 0.3657, 0.9612], ["O", 0.5481, 0.6905, 0.9182], ["O", 0.2313, 0.5956, 0.6905], ["Ta", 0.4878, 0.3349, 0.8883], ["Ta", 0.6469, 0.0263, 0.798], ["O", 0.5245, 0.1379, 0.6966], ["O", 0.9719, 0.5254, 0.9612], ["Ta", 0.5053, 0.8326, 0.9355], ["O", 0.5158, 0.0252, 0.6415], ["O", 0.6022, 0.336, 0.7958], ["O", 0.013, 0.6626, 0.7567], ["O", 0.6632, 0.3382, 0.6473], ["O", 0.3137, 0.6564, 0.6409], ["O", 0.1794, 0.4772, 0.9152], ["Ta", 0.1883, 0.2148, 0.6689], ["O", 0.8217, 0.5633, 0.8297], ["O", 0.097, 0.7685, 0.8073], ["O", 0.5535, 0.5811, 0.7451], ["Ta", 0.647, 0.1545, 0.6649], ["O", 0.0103, 0.0629, 0.6413], ["O", 0.9395, 0.199, 0.9077], ["O", 0.0109, 0.511, 0.6419], ["O", 0.8347, 0.8758, 0.9153], ["Ta", 0.7567, 0.364, 0.8336], ["O", 0.1127, 0.6046, 0.8799], ["O", 0.4523, 0.9619, 0.959], ["O", 0.8809, 0.6821, 0.9097], ["Ta", 0.915, 0.6471, 0.7949], ["O", 0.1421, 0.2196, 0.8095], ["Ta", 0.29, 0.7506, 0.8724], ["O", 0.5478, 0.3299, 0.7404], ["O", 0.7172, 0.7705, 0.8627], ["O", 0.656, 0.8789, 0.9624], ["O", 0.1426, 0.8544, 0.9595], ["O", 0.0112, 0.6581, 0.6938], ["Ti", 0.8597, 0.9121, 0.7672], ["O", 0.3506, 0.5163, 0.8305], ["O", 0.3098, 0.0668, 0.7544], ["O", 0.4778, 0.4977, 0.9624], ["Ta", 0.8412, 0.0173, 0.6679], ["O", 0.8515, 0.7635, 0.7346], ["O", 0.0157, 0.1563, 0.6878], ["Ti", 0.7286, 0.3368, 0.7653], ["O", 0.2074, 0.3683, 0.6429], ["O", 0.6441, 0.4795, 0.9126], ["Ta", 0.5488, 0.4644, 0.7762], ["O", 0.1851, 0.3392, 0.9624], ["O", 0.2464, 0.0441, 0.8108], ["Ta", 0.8211, 0.5005, 0.9386], ["O", 0.1011, 0.3314, 0.8637], ["O", 0.2937, 0.1692, 0.6429], ["O", 0.6141, 0.3248, 0.8608], ["O", 0.7163, 0.8947, 0.6395], ["O", 0.8194, 0.412, 0.7295], ["O", 0.8135, 0.1814, 0.6421], ["Ta", 0.3228, 0.0095, 0.9334], ["O", 0.3094, 0.3902, 0.6902], ["O", 0.8661, 0.4218, 0.7932], ["O", 0.3419, 0.2681, 0.8584]]}, "structure_after_r2scan": {"lattice_angstrom": [[9.567, 5.524, 0.0], [-9.567, 5.524, 0.0], [0.0, 0.0, 46.505]], "sites_fractional": [["Ga", 0.0006, 0.4994, 0.6018], ["Ga", 0.1686, 0.833, 0.6046], ["Ga", 0.0021, 0.0072, 0.6035], ["Ga", 0.171, 0.3364, 0.604], ["Ga", 0.3327, 0.6668, 0.602], ["Ga", 0.329, 0.166, 0.6047], ["Ga", 0.5009, 0.5031, 0.6035], ["Ga", 0.6726, 0.8397, 0.6027], ["Ga", 0.4998, 0.9996, 0.6018], ["Ga", 0.6673, 0.3327, 0.6041], ["Ga", 0.8328, 0.667, 0.6026], ["Ga", 0.8344, 0.168, 0.603], ["N", 0.1664, 0.6675, 0.5886], ["N", 0.3325, 0.0008, 0.5903], ["N", 0.1685, 0.1708, 0.5888], ["N", 0.3362, 0.5017, 0.5892], ["N", 0.5011, 0.8337, 0.5896], ["N", 0.5006, 0.3338, 0.5911], ["N", 0.6672, 0.669, 0.5894], ["N", 0.8372, 0.0057, 0.5881], ["N", 0.6669, 0.1689, 0.5893], ["N", 0.8325, 0.4983, 0.5895], ["N", 0.0017, 0.8361, 0.5913], ["N", 0.0029, 0.3338, 0.5899], ["Ga", 0.1667, 0.6672, 0.5472], ["Ga", 0.3327, 0.0002, 0.548], ["Ga", 0.1669, 0.1675, 0.5476], ["Ga", 0.3336, 0.4997, 0.5475], ["Ga", 0.5004, 0.8332, 0.5475], ["Ga", 0.4998, 0.333, 0.5483], ["Ga", 0.6664, 0.667, 0.5476], ["Ga", 0.8343, 0.0011, 0.5471], ["Ga", 0.6672, 0.1675, 0.5474], ["Ga", 0.8329, 0.4993, 0.5475], ["Ga", 0.0006, 0.8342, 0.5483], ["Ga", 0.0008, 0.3329, 0.5477], ["N", 0.0, 0.5, 0.5337], ["N", 0.1667, 0.8333, 0.5337], ["N", 0.0, 0.0, 0.5337], ["N", 0.1667, 0.3333, 0.5337], ["N", 0.3333, 0.6667, 0.5337], ["N", 0.3333, 0.1667, 0.5337], ["N", 0.5, 0.5, 0.5337], ["N", 0.6667, 0.8333, 0.5337], ["N", 0.5, 0.0, 0.5337], ["N", 0.6667, 0.3333, 0.5337], ["N", 0.8333, 0.6667, 0.5337], ["N", 0.8333, 0.1667, 0.5337], ["Ga", 0.0, 0.5, 0.4916], ["Ga", 0.1667, 0.8333, 0.4916], ["Ga", 0.0, 0.0, 0.4916], ["Ga", 0.1667, 0.3333, 0.4916], ["Ga", 0.3333, 0.6667, 0.4916], ["Ga", 0.3333, 0.1667, 0.4916], ["Ga", 0.5, 0.5, 0.4916], ["Ga", 0.6667, 0.8333, 0.4916], ["Ga", 0.5, 0.0, 0.4916], ["Ga", 0.6667, 0.3333, 0.4916], ["Ga", 0.8333, 0.6667, 0.4916], ["Ga", 0.8333, 0.1667, 0.4916], ["N", 0.1667, 0.6667, 0.4779], ["N", 0.3333, 1.0, 0.4779], ["N", 0.1667, 0.1667, 0.4779], ["N", 0.3333, 0.5, 0.4779], ["N", 0.5, 0.8333, 0.4779], ["N", 0.5, 0.3333, 0.4779], ["N", 0.6667, 0.6667, 0.4779], ["N", 0.8333, 1.0, 0.4779], ["N", 0.6667, 0.1667, 0.4779], ["N", 0.8333, 0.5, 0.4779], ["N", 0.0, 0.8333, 0.4779], ["N", 1.0, 0.3333, 0.4779], ["Ga", 0.1667, 0.6667, 0.4358], ["Ga", 0.3333, 1.0, 0.4358], ["Ga", 0.1667, 0.1667, 0.4358], ["Ga", 0.3333, 0.5, 0.4358], ["Ga", 0.5, 0.8333, 0.4358], ["Ga", 0.5, 0.3333, 0.4358], ["Ga", 0.6667, 0.6667, 0.4358], ["Ga", 0.8333, 1.0, 0.4358], ["Ga", 0.6667, 0.1667, 0.4358], ["Ga", 0.8333, 0.5, 0.4358], ["Ga", 0.0, 0.8333, 0.4358], ["Ga", 1.0, 0.3333, 0.4358], ["N", 0.0, 0.5, 0.422], ["N", 0.1667, 0.8333, 0.422], ["N", 0.0, 0.0, 0.422], ["N", 0.1667, 0.3333, 0.422], ["N", 0.3333, 0.6667, 0.422], ["N", 0.3333, 0.1667, 0.422], ["N", 0.5, 0.5, 0.422], ["N", 0.6667, 0.8333, 0.422], ["N", 0.5, 0.0, 0.422], ["N", 0.6667, 0.3333, 0.422], ["N", 0.8333, 0.6667, 0.422], ["N", 0.8333, 0.1667, 0.422], ["Ga", 0.0, 0.5, 0.3799], ["Ga", 0.1667, 0.8333, 0.3799], ["Ga", 0.0, 0.0, 0.3799], ["Ga", 0.1667, 0.3333, 0.3799], ["Ga", 0.3333, 0.6667, 0.3799], ["Ga", 0.3333, 0.1667, 0.3799], ["Ga", 0.5, 0.5, 0.3799], ["Ga", 0.6667, 0.8333, 0.3799], ["Ga", 0.5, 0.0, 0.3799], ["Ga", 0.6667, 0.3333, 0.3799], ["Ga", 0.8333, 0.6667, 0.3799], ["Ga", 0.8333, 0.1667, 0.3799], ["N", 0.1667, 0.6667, 0.3662], ["N", 0.3333, 1.0, 0.3662], ["N", 0.1667, 0.1667, 0.3662], ["N", 0.3333, 0.5, 0.3662], ["N", 0.5, 0.8333, 0.3662], ["N", 0.5, 0.3333, 0.3662], ["N", 0.6667, 0.6667, 0.3662], ["N", 0.8333, 1.0, 0.3662], ["N", 0.6667, 0.1667, 0.3662], ["N", 0.8333, 0.5, 0.3662], ["N", 0.0, 0.8333, 0.3662], ["N", 1.0, 0.3333, 0.3662], ["H", 0.3333, 1.0, 0.3442], ["H", 0.1667, 0.1667, 0.3442], ["H", 0.3333, 0.5, 0.3442], ["H", 0.5, 0.8333, 0.3442], ["H", 0.6667, 0.6667, 0.3442], ["H", 0.6667, 0.1667, 0.3442], ["H", 0.8333, 0.5, 0.3442], ["H", 0.0, 0.8333, 0.3442], ["H", 1.0, 0.3333, 0.3442], ["Ga", 0.9984, 0.501, 0.9997], ["Ga", 0.1638, 0.832, 0.9994], ["Ga", 0.9972, 0.999, 0.9997], ["Ga", 0.1671, 0.3312, 0.0014], ["Ga", 0.3355, 0.6632, 0.999], ["Ga", 0.333, 0.1625, 0.9995], ["Ga", 0.4994, 0.4982, 0.0011], ["Ga", 0.6662, 0.8352, 0.001], ["Ga", 0.4945, 0.9939, 0.999], ["Ga", 0.6663, 0.3335, 0.0003], ["Ga", 0.8341, 0.6662, 0.0012], ["Ga", 0.8323, 0.1653, 0.0008], ["N", 0.169, 0.6668, 0.0123], ["N", 0.3315, 0.9959, 0.0139], ["N", 0.1659, 0.1623, 0.0133], ["N", 0.3325, 0.4993, 0.0148], ["N", 0.4974, 0.831, 0.014], ["N", 0.498, 0.3295, 0.0137], ["N", 0.6672, 0.6677, 0.0135], ["N", 0.8339, 0.9997, 0.0146], ["N", 0.6623, 0.1627, 0.0126], ["N", 0.8323, 0.4995, 0.0149], ["N", 0.9996, 0.8344, 0.014], ["N", 0.9998, 0.3342, 0.0133], ["Ga", 0.1675, 0.667, 0.055], ["Ga", 0.3332, 0.9993, 0.0556], ["Ga", 0.1667, 0.1656, 0.0556], ["Ga", 0.3333, 0.5006, 0.0561], ["Ga", 0.4991, 0.833, 0.0557], ["Ga", 0.4996, 0.3325, 0.0557], ["Ga", 0.667, 0.667, 0.0557], ["Ga", 0.8338, 0.9999, 0.0561], ["Ga", 0.6655, 0.1657, 0.0553], ["Ga", 0.8333, 0.5, 0.0562], ["Ga", 0.0003, 0.8339, 0.0558], ["Ga", 0.0001, 0.3339, 0.0556], ["N", 0.0, 0.5, 0.0696], ["N", 0.1667, 0.8333, 0.0696], ["N", 0.0, 0.0, 0.0696], ["N", 0.1667, 0.3333, 0.0696], ["N", 0.3333, 0.6667, 0.0696], ["N", 0.3333, 0.1667, 0.0696], ["N", 0.5, 0.5, 0.0696], ["N", 0.6667, 0.8333, 0.0696], ["N", 0.5, 0.0, 0.0696], ["N", 0.6667, 0.3333, 0.0696], ["N", 0.8333, 0.6667, 0.0696], ["N", 0.8333, 0.1667, 0.0696], ["Ga", 0.0, 0.5, 0.1117], ["Ga", 0.1667, 0.8333, 0.1117], ["Ga", 0.0, 0.0, 0.1117], ["Ga", 0.1667, 0.3333, 0.1117], ["Ga", 0.3333, 0.6667, 0.1117], ["Ga", 0.3333, 0.1667, 0.1117], ["Ga", 0.5, 0.5, 0.1117], ["Ga", 0.6667, 0.8333, 0.1117], ["Ga", 0.5, 0.0, 0.1117], ["Ga", 0.6667, 0.3333, 0.1117], ["Ga", 0.8333, 0.6667, 0.1117], ["Ga", 0.8333, 0.1667, 0.1117], ["N", 0.1667, 0.6667, 0.1255], ["N", 0.3333, 1.0, 0.1255], ["N", 0.1667, 0.1667, 0.1255], ["N", 0.3333, 0.5, 0.1255], ["N", 0.5, 0.8333, 0.1255], ["N", 0.5, 0.3333, 0.1255], ["N", 0.6667, 0.6667, 0.1255], ["N", 0.8333, 1.0, 0.1255], ["N", 0.6667, 0.1667, 0.1255], ["N", 0.8333, 0.5, 0.1255], ["N", 0.0, 0.8333, 0.1255], ["N", 1.0, 0.3333, 0.1255], ["Ga", 0.1667, 0.6667, 0.1675], ["Ga", 0.3333, 1.0, 0.1675], ["Ga", 0.1667, 0.1667, 0.1675], ["Ga", 0.3333, 0.5, 0.1675], ["Ga", 0.5, 0.8333, 0.1675], ["Ga", 0.5, 0.3333, 0.1675], ["Ga", 0.6667, 0.6667, 0.1675], ["Ga", 0.8333, 1.0, 0.1675], ["Ga", 0.6667, 0.1667, 0.1675], ["Ga", 0.8333, 0.5, 0.1675], ["Ga", 0.0, 0.8333, 0.1675], ["Ga", 1.0, 0.3333, 0.1675], ["N", 0.0, 0.5, 0.1813], ["N", 0.1667, 0.8333, 0.1813], ["N", 0.0, 0.0, 0.1813], ["N", 0.1667, 0.3333, 0.1813], ["N", 0.3333, 0.6667, 0.1813], ["N", 0.3333, 0.1667, 0.1813], ["N", 0.5, 0.5, 0.1813], ["N", 0.6667, 0.8333, 0.1813], ["N", 0.5, 0.0, 0.1813], ["N", 0.6667, 0.3333, 0.1813], ["N", 0.8333, 0.6667, 0.1813], ["N", 0.8333, 0.1667, 0.1813], ["Ga", 0.0, 0.5, 0.2234], ["Ga", 0.1667, 0.8333, 0.2234], ["Ga", 0.0, 0.0, 0.2234], ["Ga", 0.1667, 0.3333, 0.2234], ["Ga", 0.3333, 0.6667, 0.2234], ["Ga", 0.3333, 0.1667, 0.2234], ["Ga", 0.5, 0.5, 0.2234], ["Ga", 0.6667, 0.8333, 0.2234], ["Ga", 0.5, 0.0, 0.2234], ["Ga", 0.6667, 0.3333, 0.2234], ["Ga", 0.8333, 0.6667, 0.2234], ["Ga", 0.8333, 0.1667, 0.2234], ["N", 0.1667, 0.6667, 0.2372], ["N", 0.3333, 1.0, 0.2372], ["N", 0.1667, 0.1667, 0.2372], ["N", 0.3333, 0.5, 0.2372], ["N", 0.5, 0.8333, 0.2372], ["N", 0.5, 0.3333, 0.2372], ["N", 0.6667, 0.6667, 0.2372], ["N", 0.8333, 1.0, 0.2372], ["N", 0.6667, 0.1667, 0.2372], ["N", 0.8333, 0.5, 0.2372], ["N", 0.0, 0.8333, 0.2372], ["N", 1.0, 0.3333, 0.2372], ["H", 0.3333, 1.0, 0.2591], ["H", 0.1667, 0.1667, 0.2591], ["H", 0.3333, 0.5, 0.2591], ["H", 0.5, 0.8333, 0.2591], ["H", 0.6667, 0.6667, 0.2591], ["H", 0.6667, 0.1667, 0.2591], ["H", 0.8333, 0.5, 0.2591], ["H", 0.0, 0.8333, 0.2591], ["H", 1.0, 0.3333, 0.2591], ["O", 0.6986, 0.1366, 0.8242], ["O", 0.6775, 0.125, 0.7651], ["Ta", 0.354, 0.5386, 0.6713], ["O", 0.8726, 0.7652, 0.7924], ["O", 0.7048, 0.5477, 0.6977], ["O", 0.3183, 0.9092, 0.8573], ["O", 0.3371, 0.1239, 0.9608], ["O", 0.4472, 0.9267, 0.7946], ["O", 0.8175, 0.9926, 0.7906], ["O", 0.8547, 0.6752, 0.9613], ["O", 0.443, 0.1465, 0.9078], ["Ta", 0.6683, 0.709, 0.7192], ["O", 0.7993, 0.8492, 0.691], ["O", 0.3562, 0.3013, 0.7769], ["Ta", 0.987, 0.8378, 0.9353], ["O", 0.8036, 0.6264, 0.6413], ["O", 0.5092, 0.5088, 0.6445], ["O", 0.0457, 0.0187, 0.7608], ["O", 0.2667, 0.1401, 0.7006], ["Ta", 0.8376, 0.0398, 0.9324], ["O", 0.9703, 0.9819, 0.9587], ["O", 0.5855, 0.8143, 0.8176], ["Ta", 0.8845, 0.5825, 0.7256], ["O", 0.7542, 0.5172, 0.7647], ["O", 0.899, 0.354, 0.8565], ["O", 0.1767, 0.8029, 0.6436], ["Ta", 0.1317, 0.6414, 0.6644], ["O", 0.3666, 0.3539, 0.9121], ["O", 0.4428, 0.6972, 0.8698], ["Ta", 0.3321, 0.4574, 0.9391], ["O", 0.7136, 0.0503, 0.6886], ["Ta", 0.2119, 0.1104, 0.7822], ["Ta", 0.2887, 0.8663, 0.8173], ["Ta", 0.2379, 0.3126, 0.8402], ["O", 0.3617, 0.8359, 0.9116], ["O", 0.8741, 0.3948, 0.9114], ["O", 0.1524, 0.9436, 0.9129], ["Ta", 0.0241, 0.3862, 0.8917], ["O", 0.5521, 0.5178, 0.8712], ["Ti", 0.663, 0.4989, 0.6604], ["O", 0.5147, 0.6617, 0.6921], ["Ta", 0.696, 0.661, 0.8979], ["O", 0.2763, 0.6971, 0.8311], ["O", 0.3666, 0.6564, 0.9586], ["Ta", 0.4089, 0.1477, 0.7226], ["O", 0.5845, 0.5593, 0.8078], ["O", 0.8399, 0.1517, 0.962], ["O", 0.6596, 0.9729, 0.9145], ["Ta", 0.5484, 0.6587, 0.8392], ["O", 0.694, 0.8451, 0.7457], ["O", 0.6893, 0.3601, 0.9613], ["O", 0.5511, 0.6781, 0.9181], ["O", 0.2261, 0.5781, 0.6906], ["Ta", 0.4955, 0.3221, 0.8877], ["Ta", 0.6524, 0.0029, 0.7968], ["O", 0.5204, 0.1182, 0.6964], ["O", 0.9793, 0.5197, 0.9612], ["Ta", 0.5082, 0.8206, 0.9349], ["O", 0.5152, 0.0133, 0.6415], ["O", 0.6091, 0.3123, 0.7957], ["O", 0.0121, 0.6364, 0.755], ["O", 0.6606, 0.3268, 0.6471], ["O", 0.3121, 0.6458, 0.6413], ["O", 0.1848, 0.464, 0.9155], ["Ta", 0.184, 0.1995, 0.6692], ["O", 0.8308, 0.5391, 0.8291], ["O", 0.102, 0.7421, 0.8052], ["O", 0.5535, 0.5591, 0.746], ["Ta", 0.6467, 0.1424, 0.6648], ["O", 0.0086, 0.0496, 0.6419], ["O", 0.9445, 0.187, 0.9083], ["O", 0.0079, 0.4996, 0.6416], ["O", 0.8365, 0.8628, 0.9158], ["Ta", 0.7607, 0.3399, 0.8329], ["O", 0.1158, 0.5879, 0.8797], ["O", 0.4545, 0.9518, 0.9589], ["O", 0.8891, 0.6737, 0.9096], ["Ta", 0.919, 0.6213, 0.7936], ["O", 0.139, 0.192, 0.81], ["Ta", 0.2948, 0.7324, 0.8715], ["O", 0.5424, 0.3066, 0.7404], ["O", 0.721, 0.7545, 0.8625], ["O", 0.6586, 0.8688, 0.9623], ["O", 0.1463, 0.8466, 0.9598], ["O", 0.0083, 0.6406, 0.6932], ["Ti", 0.8617, 0.8865, 0.7675], ["O", 0.3543, 0.495, 0.8306], ["O", 0.3086, 0.0444, 0.7543], ["O", 0.4852, 0.4919, 0.9626], ["Ta", 0.8381, 0.0014, 0.6688], ["O", 0.8488, 0.7395, 0.7348], ["O", 0.012, 0.1405, 0.6887], ["Ti", 0.7316, 0.3121, 0.7646], ["O", 0.204, 0.3569, 0.6436], ["O", 0.6531, 0.4696, 0.9123], ["Ta", 0.5513, 0.4412, 0.7762], ["O", 0.1939, 0.3302, 0.9627], ["O", 0.2447, 0.0173, 0.811], ["Ta", 0.8285, 0.4921, 0.9382], ["O", 0.1115, 0.3162, 0.8647], ["O", 0.2933, 0.1596, 0.643], ["O", 0.6218, 0.3083, 0.8606], ["O", 0.7143, 0.8805, 0.64], ["O", 0.8147, 0.3871, 0.7282], ["O", 0.8128, 0.1709, 0.6425], ["Ta", 0.328, 0.9996, 0.9334], ["O", 0.3061, 0.3742, 0.6906], ["O", 0.871, 0.3974, 0.792], ["O", 0.3477, 0.252, 0.8587]]}, "definitions": "The barrier for holes is the channel's valence edge less the insulator's, and that for electrons is the insulator's conduction edge less the channel's. By our own rule, the glass's valence edge passes over one filled level for every 20 anions, which in oxides usually puts it 0.2 to 0.7 eV under the highest, and with nitrogen can put it further. Its conduction edge passes over up to as many empty levels that are spread over fewer than ten atoms.", "run_times": ["r²SCAN and HSE06 on the channel's crystal (4 atoms): 11 s on 16 vCPUs (Intel Xeon).", "melt, quench and vibrations of the glass with PET-MAD, 6 runs (100 atoms): 1,506 to 2,053 s each on 4 vCPUs (AMD EPYC).", "r²SCAN relaxation of the glass in the DFT code, 6 runs (100 atoms): 267 to 587 s each on 16 vCPUs (AMD EPYC, Intel Xeon).", "levels of the glass in the DFT code, once with HSE06 and twice with dielectric-dependent PBE0, 6 runs (100 atoms): 223 to 721 s each on 16 vCPUs (AMD EPYC, Intel Xeon).", "melt and quench of the insulator on the channel with PET-MAD, 10 runs (277 atoms): 678 to 1,717 s each on 16 vCPUs (AMD EPYC, Intel Xeon).", "r²SCAN relaxation of the stack in the DFT code, 10 runs (367 atoms): 344 to 980 s each on 16 vCPUs (AMD EPYC, Intel Xeon)."]}